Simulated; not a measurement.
{"formula": "HoInSe2", "space_group": "R-3m", "property": "refractive index and optical absorption", "method": {"name": "r²SCAN+rVV10 by independent particles, moved to HSE06's gap, without excitons, local fields, phonons or spin–orbit coupling", "program": "our DFT code", "known_error": "We have no test with 4f electrons held in the core, and in our tests on 54 other crystals with direct gaps over 1.2 eV, it missed the refractive index measured below the gap by 3% on average."}, "notes": ["The 4f electrons of Ho are held in the core, so every transition from or to them is missing, and the real crystal can absorb light below these onsets.", "Spin–orbit coupling, which is left out, may lower the onsets.", "The onsets share the error of HSE06's gap. In our tests on six semiconductors with 4f electrons in the core, HSE06's gap was narrower than the measured one, mostly an edge of absorption, by 0.35 eV on average and by up to 0.6.", "Coordinates of k are in the reciprocal axes of the conventional cell.", "The remaining notes are on the crystal's structure and ground state.", "Ho is calculated as trivalent, with its 4f electrons held in the core, so their moment and levels are left out. Its PAW file is pslibrary's, regenerated with an added f projector that was set by agreement with VASP."], "caution": "Some of these results are doubtful; see the notes after them.", "values": {"refractive_index_at_long_wavelengths": 2.94, "electronic_permittivity": 8.67, "refractive_index_at_589_nm": 3.43, "refractive_index_at_589_nm_by_polarisation": {"across c": 3.31, "along c": 3.67}, "birefringence_at_long_wavelengths": 0.184, "birefringence_at_589_nm": 0.368, "abbe_number": null, "onset_of_direct_absorption_at_1_per_μm_eV": 2.15, "onset_above_band_gap_eV": 1.05, "onset_of_direct_absorption_at_10_per_μm_eV": 2.7, "direct_absorption_at_589_nm_per_μm": 0.23, "efficiency_of_an_ideal_solar_cell_0.5_μm_thick_by_direct_absorption_percent": 8.3}, "structure": {"cell": {"a": 4.073, "c": 23.051}, "sites": [["Ho", "3a", 0, 0, 0], ["In", "3b", 0, 0, 0.5], ["Se", "6c", 0, 0, 0.2639]], "relaxed_in": "r²SCAN+rVV10", "starting_structure": "a calculated one from the Alexandria database"}, "ground_state": {"method": "r²SCAN+rVV10", "program": "our DFT code", "energy_above_hull_meV_per_atom": 35, "magnetic_order_without_4f_moments": "none"}, "notes_on_the_results": {"notes": ["Every transition is moved up by 0.18 eV, which makes the least direct gap 2.04 eV, as in HSE06. The band gap in HSE06 is 1.10 eV, and without phonons nothing is absorbed between the two.", "The transition across r²SCAN+rVV10's least direct gap, at the zone-boundary point k = (0, 0, 1.5), is allowed: its Kane energy 2|p|²/m is 1.12 eV, as a mean over polarisations (0.00 across c and 3.4 along c).", "The polarisations' onsets lie close together: their spread, from where one reaches 1 per μm to where all do, is 0.06 eV.", "Up to 9 eV, the mean ε₂, smoothed by 0.1 eV, has peaks of 17 at 3.9 eV, 19 at 4.6 eV and 3.2 at 8.7 eV.", "Light of 589 nm lies above the direct gap, so the index there is the real part of a complex one, which we haven't tested and which can change fast with the wavelength. The mean index rises by 0.4168 from 656 to 486 nm, for an Abbe number of 5.9, which doesn't count, since the crystal absorbs at or near those wavelengths.", "Sunlight (AM1.5G) offers 44.1 mA/cm² above the band gap of 1.10 eV, of which a film 500 nm thick on a mirror, with no reflection at its front, absorbs 11.6 by direct transitions. With only the radiative loss of a perfect absorber with that gap, a film's efficiency would be 8.3%. With so indirect a gap a real film also absorbs with a phonon's help, as silicon does, and could be far more efficient.", "The remaining notes are on the crystal's structure and ground state.", "At its size, the gap in r²SCAN+rVV10 is typically 20 to 40% too narrow, by our tests, and can be under half the real one."]}, "run_times": {"this_property": ["Our DFT code, HSE06 single point with band energies (4 atoms, 196 k-points, bands at 4 k-points): 79 s on 16 vCPUs (Intel Xeon).", "Our DFT code, r²SCAN+rVV10 single point with independent-particle optics (4 atoms, 338 k-points, 169-point k-mesh for the optics, 54 bands, k·p interpolation between the k-points): 16 s on 4 vCPUs (Intel Xeon).", "Our DFT code, r²SCAN+rVV10 single point with independent-particle optics (4 atoms, 338 k-points, 1 k-point for the optics, 14 empty bands): 10 s on 4 vCPUs (Intel Xeon).", "Together these used 23 vCPU-minutes."]}}